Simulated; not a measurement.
{"material": "Ca2Hg", "space_group": "Pnma (62)", "method": "Plane-wave PAW DFT in our DFT code, on a perfect, fully ordered crystal, which may really be disordered, or stable only at another pressure or temperature. The main method, r²SCAN, relaxed it at 0 K within its space group, and searched its primitive cell for a lower electronic or magnetic state. Its Fermi surface is in r²SCAN, PBEsol, LAK (the meta-GGA of Lebeda, Aschebrock and Kümmel), HSE06 and r²SCAN with spin–orbit coupling, all from that structure and any moments, with no further search. Spin–orbit coupling is left out unless it's named. The interpolated bands were cut into sheets at a row of energies, for a thermal mean at 295 K, and Chambers's formula was summed over the electrons' semiclassical orbits on them, without magnetic breakdown. Except in any section on phonons, the scattering isn't calculated. Every state is assumed to have either the same mean free path λ or the same relaxation time, whose size then cancels from the weak-field Hall coefficient. In r²SCAN, PBEsol, LAK, HSE06 and r²SCAN with spin–orbit coupling the sheets are the program's coarser ones, since the run with the usual ones failed. The Hall tensors for assumed scattering in r²SCAN, PBEsol, LAK, HSE06 and r²SCAN with spin–orbit coupling, at 295 K, and any bands' parts of them, come instead from further runs, in which our own code summed the weak-field limit of Chambers's formula over the sheets' triangles, with no orbits. Those sheets were cut at the usual accuracy, though in PBEsol, LAK, HSE06 and r²SCAN with spin–orbit coupling without the program's optional refinement.", "definitions": "The Hall tensor R is that of E = (R B) × J, and is negative for electrons. Its mean is a third of its trace. The Hall density is 1/|eR|, from that mean, and counts the carriers only for a single round pocket. ρλ is the resistivity times an equal path, and its mean is that of the mean conductivity. The Hall mobility is the size of the mean R over the mean resistivity, so in an anisotropic metal it mixes directions. It's left out where the anisotropy is extreme, or puts it above the mobility for every choice of axes. The ballistic conductance is per area of the named plane. x lies along a, y in the plane of a and b, and z at right angles to both.", "tests": "Our tests, as shares of a Hall tensor's largest component (or of 0.5e-10 m³/C, if that is more), for assumed scattering: in the main method, finer meshes and sheets moved about 4,000 metals' tensors at 0 K by a median 0.3%, about one in 100 by over 10%, and the worst by 56%. Our own sum over the triangles stands in for the orbits where the usual sheets failed, where ρλ differs over tenfold between directions, or where the tensors at 0 and 295 K lie very far apart. In PBEsol, VASP with BoltzTraP2 repeated 131 cells of up to 8 atoms within a median 2.5% for equal paths and 5% for equal times, though a tenth were over about 20% off, and the worst 73%. The finer settings moved the mean transverse magnetoresistance at 100 T nm by a median 0.3% of itself and up to 20%, where it's over 0.001%. HSE06's k-mesh is twice as coarse as the others', and neither it nor the phonons' meshes were tested.", "lab_check": "Our Hall coefficients missed their lab check, which was fixed beforehand for equal paths. In 15 nonmagnetic compounds at room temperature, two of them silicides and none an aluminide, the main method's differed from the measured ones by a median 59%, with one sign wrong, and 5 of 14 elements' signs were wrong too. For equal times the compounds' differed by 57%, with no sign wrong. With the phonons' own scattering they differed by 39%, with no sign wrong, in the 14 that gave a value. Most of the measurements are of films or were read off figures, and three doubtful ones were left out. Other studies of three of our worst misses, which we looked for only afterwards, differ from those used by up to tenfold and lie nearer to ours, so these figures may overstate our errors up to twofold.", "series": ["The Ca–Hg system: Hall coefficients", "Crystals in Pnma with 4+4 Ca and 4 X in the primitive cell: Hall coefficients"], "doubts": ["Some of these results are doubtful; see the notes after them."], "with_the_phonons'_scattering": "Its phonons weren't calculated, so its stability is unchecked too.", "Hall_coefficient_at_295_K_for_assumed_scattering_1e-10_m3_C": {"r²SCAN": {"equal_mean_free_paths": {"field along a": -7.53, "field along b": -10.7, "field along c": -7.01, "mean": -8.42}, "equal_relaxation_times": {"field along a": -7.64, "field along b": -12.0, "field along c": -6.83, "mean": -8.83}}, "PBEsol": {"equal_mean_free_paths": {"field along a": -7.14, "field along b": -10.9, "field along c": -6.41, "mean": -8.14}, "equal_relaxation_times": {"field along a": -7.38, "field along b": -11.0, "field along c": -6.56, "mean": -8.31}}, "LAK": {"equal_mean_free_paths": {"field along a": -6.8, "field along b": -8.44, "field along c": -6.42, "mean": -7.22}, "equal_relaxation_times": {"field along a": -7.29, "field along b": -10.2, "field along c": -6.11, "mean": -7.87}}, "HSE06": {"equal_mean_free_paths": {"field along a": -6.86, "field along b": -7.87, "field along c": -6.61, "mean": -7.11}, "equal_relaxation_times": {"field along a": -7.53, "field along b": -9.7, "field along c": -6.53, "mean": -7.92}}, "r²SCAN with spin–orbit coupling": {"equal_mean_free_paths": {"field along a": -9.56, "field along b": -26.4, "field along c": -6.71, "mean": -14.2}, "equal_relaxation_times": {"field along a": -6.57, "field along b": -26.1, "field along c": -6.35, "mean": -13.0}}}, "its_mean_for_equal_paths": {"sign": "All 5 methods with a value have it negative, though they share that assumption.", "range_across_methods_1e-10_m3_C": 7.09, "as_percent_of_their_mean_size": 79.0}, "from_that_mean": {"r²SCAN": {"sign": "as of electrons", "Hall_density_1e22_per_cm3": 0.741, "Hall_density_per_atom": 0.232, "Hall_mobility_for_each_nm_of_path_cm2_V_s": 3.73}, "PBEsol": {"sign": "as of electrons", "Hall_density_1e22_per_cm3": 0.767, "Hall_density_per_atom": 0.24, "Hall_mobility_for_each_nm_of_path_cm2_V_s": 3.65}, "LAK": {"sign": "as of electrons", "Hall_density_1e22_per_cm3": 0.864, "Hall_density_per_atom": 0.27, "Hall_mobility_for_each_nm_of_path_cm2_V_s": 3.28}, "HSE06": {"sign": "as of electrons", "Hall_density_1e22_per_cm3": 0.877, "Hall_density_per_atom": 0.274, "Hall_mobility_for_each_nm_of_path_cm2_V_s": 3.32}, "r²SCAN with spin–orbit coupling": {"sign": "as of electrons", "Hall_density_1e22_per_cm3": 0.439, "Hall_density_per_atom": 0.137, "Hall_mobility_for_each_nm_of_path_cm2_V_s": 5.2}}, "by_band_in_r²SCAN_for_equal_paths": {"about": "The bands near the Fermi level, upwards in energy, but for those with next to no part. Two that a screw axis sticks together on a face of the zone count as one.", "bands": [{"percent_of_the_conductivity": 0.3, "part_of_the_mean_Hall_coefficient_1e-10_m3_C": 0.162}, {"percent_of_the_conductivity": 32.9, "part_of_the_mean_Hall_coefficient_1e-10_m3_C": 0.359}, {"percent_of_the_conductivity": 66.7, "part_of_the_mean_Hall_coefficient_1e-10_m3_C": -8.87}, {"percent_of_the_conductivity": 0.1, "part_of_the_mean_Hall_coefficient_1e-10_m3_C": -0.067}]}, "magnetoresistance": {"about": "The rise of the resistivity in a field, in % and to no finer than 0.001, for equal paths. It depends only on the field times the path. A mean is over fields and currents along x, y and z. These values have no lab check.", "transverse_mean": {"r²SCAN": {"100 T nm": 3.0, "1000 T nm": 50.0}, "PBEsol": {"100 T nm": 3.3, "1000 T nm": 57.0}, "LAK": {"100 T nm": 3.5, "1000 T nm": 55.0}, "HSE06": {"100 T nm": 3.3, "1000 T nm": 56.0}, "r²SCAN with spin–orbit coupling": {"100 T nm": 2.9, "1000 T nm": 71.0}}, "longitudinal_mean": {"r²SCAN": {"100 T nm": 1.9, "1000 T nm": 28.0}, "PBEsol": {"100 T nm": 2.0, "1000 T nm": 30.0}, "LAK": {"100 T nm": 2.3, "1000 T nm": 31.0}, "HSE06": {"100 T nm": 2.2, "1000 T nm": 31.0}, "r²SCAN with spin–orbit coupling": {"100 T nm": 0.97, "1000 T nm": 15.0}}, "in_r²SCAN_at_100_T_nm": {"field along x": {"current along x": 1.9, "current along y": 0.95, "current along z": 4.4}, "field along y": {"current along x": 3.1, "current along y": 0.87, "current along z": 3.9}, "field along z": {"current along x": 4.4, "current along y": 1.0, "current along z": 2.9}}}, "Fermi_surface": {"r²SCAN": {"rho_lambda_1e-16_ohm_m2": {"along a": 30.9, "along b": 14.2, "along c": 33.0, "mean": 22.6}, "mean_speed_1e5_m_s": 3.92, "ballistic_conductance_1e15_S_m2": {"(001)": 0.249, "(100)": 0.263, "(010)": 0.437, "(110)": 0.402, "(101)": 0.262, "(011)": 0.412, "(111)": 0.385}}, "PBEsol": {"rho_lambda_1e-16_ohm_m2": {"along a": 29.9, "along b": 14.4, "along c": 31.7, "mean": 22.3}, "mean_speed_1e5_m_s": 3.41, "ballistic_conductance_1e15_S_m2": {"(001)": 0.256, "(100)": 0.269, "(010)": 0.437, "(110)": 0.402, "(101)": 0.27, "(011)": 0.412, "(111)": 0.386}}, "LAK": {"rho_lambda_1e-16_ohm_m2": {"along a": 30.3, "along b": 14.3, "along c": 29.9, "mean": 22.0}, "mean_speed_1e5_m_s": 4.12, "ballistic_conductance_1e15_S_m2": {"(001)": 0.267, "(100)": 0.268, "(010)": 0.439, "(110)": 0.405, "(101)": 0.273, "(011)": 0.417, "(111)": 0.389}}, "HSE06": {"rho_lambda_1e-16_ohm_m2": {"along a": 26.8, "along b": 14.3, "along c": 30.6, "mean": 21.4}, "mean_speed_1e5_m_s": 4.91, "ballistic_conductance_1e15_S_m2": {"(001)": 0.268, "(100)": 0.294, "(010)": 0.444, "(110)": 0.417, "(101)": 0.29, "(011)": 0.42, "(111)": 0.398}}, "r²SCAN with spin–orbit coupling": {"rho_lambda_1e-16_ohm_m2": {"along a": 39.5, "along b": 15.6, "along c": 49.9, "mean": 27.4}, "mean_speed_1e5_m_s": 3.38, "ballistic_conductance_1e15_S_m2": {"(001)": 0.18, "(100)": 0.197, "(010)": 0.382, "(110)": 0.353, "(101)": 0.199, "(011)": 0.355, "(111)": 0.333}}}, "at_0_K": {"Hall_coefficient_1e-10_m3_C": {"r²SCAN": {"equal_mean_free_paths": {"field along a": -7.92, "field along b": -8.79, "field along c": -7.36, "mean": -8.02}, "equal_relaxation_times": {"field along a": -7.63, "field along b": -13.2, "field along c": -7.37, "mean": -9.39}}}, "largest_change_of_a_component_with_finer_meshes_and_sheets_in_r²SCAN": {"equal_mean_free_paths": {"1e-10_m3_C": 0.019, "percent_of_the_largest_component": 0.2}, "equal_relaxation_times": {"1e-10_m3_C": 0.024, "percent_of_the_largest_component": 0.2}}}, "copper_calculated_likewise": {"Hall_coefficient_at_295_K_1e-10_m3_C": {"with_the_phonons'_scattering": {"r²SCAN": -0.399, "PBEsol": -0.389, "RPBE": -0.477}, "equal_mean_free_paths": {"r²SCAN": -0.357, "PBEsol": -0.358, "LAK": -0.35, "HSE06": -0.375}, "equal_relaxation_times": {"r²SCAN": -0.452, "PBEsol": -0.453, "LAK": -0.444, "HSE06": -0.472}}, "transverse_magnetoresistance_at_100_T_nm_percent": {"r²SCAN": 0.027, "PBEsol": 0.027, "LAK": 0.027, "HSE06": 0.028}}, "structure_in_r²SCAN": {"conventional_cell": {"lengths_A": [7.7454, 4.9029, 9.8691], "angles_deg": [90.0, 90.0, 90.0]}, "primitive_vectors_A": [[7.7454, 0.0, 0.0], [0.0, 4.9029, 0.0], [0.0, 0.0, 9.8691]], "fractional_sites": [["Ca", 0.0266, 0.25, 0.176], ["Ca", 0.4734, 0.75, 0.676], ["Ca", 0.9734, 0.75, 0.824], ["Ca", 0.5266, 0.25, 0.324], ["Ca", 0.1506, 0.25, 0.5695], ["Ca", 0.3494, 0.75, 0.0695], ["Ca", 0.8494, 0.75, 0.4305], ["Ca", 0.6506, 0.25, 0.9305], ["Hg", 0.2466, 0.25, 0.8812], ["Hg", 0.2534, 0.75, 0.3812], ["Hg", 0.7534, 0.75, 0.1188], ["Hg", 0.7466, 0.25, 0.6188]]}, "notes_on_the_results": {"doubts": ["In HSE06 the program warned of a possible lower state, with a gap or unpaired spins, though true metals can get that warning too. None was searched for.", "In r²SCAN its ρλ differs 2.3-fold between directions, so a polycrystal's Hall coefficient can lie far from this mean."]}, "run_times": ["r²SCAN relaxation of the crystal, with a search for lower electronic states, in our DFT code (12 atoms): 303 s on 32 vCPUs (AMD EPYC).", "r²SCAN Fermi sheets at 295 K, with their orbits in a magnetic field, in our DFT code, in which at least one calculation stopped for want of memory: 148 s on 16 vCPUs (AMD EPYC 9755).", "r²SCAN Fermi sheets at 295 K, with their orbits in a magnetic field, in our DFT code (12 atoms): 82 s on 16 vCPUs (Intel Xeon).", "r²SCAN Fermi sheets at 0 K, with their orbits in a magnetic field, in our DFT code, 2 runs (12 atoms): 48 to 242 s each on 16 vCPUs (Intel Xeon).", "PBEsol Fermi sheets at 295 K, with their orbits in a magnetic field, in our DFT code, in which at least one calculation stopped for want of memory: 295 s on 16 vCPUs (Intel Xeon).", "PBEsol Fermi sheets at 295 K, with their orbits in a magnetic field, in our DFT code (12 atoms): 78 s on 16 vCPUs (Intel Xeon).", "LAK Fermi sheets at 295 K, with their orbits in a magnetic field, in our DFT code, in which at least one calculation stopped for want of memory: 136 s on 16 vCPUs (Intel Xeon).", "LAK Fermi sheets at 295 K, with their orbits in a magnetic field, in our DFT code (12 atoms): 187 s on 16 vCPUs (Intel Xeon).", "HSE06 Fermi sheets at 295 K, with their orbits in a magnetic field, in our DFT code, in which at least one calculation stopped for want of memory: 331 s on 16 vCPUs (Intel Xeon).", "HSE06 Fermi sheets at 295 K, with their orbits in a magnetic field, in our DFT code (12 atoms): 61 s on 16 vCPUs (AMD EPYC).", "r²SCAN with spin–orbit coupling Fermi sheets at 295 K, with their orbits in a magnetic field, in our DFT code, in which at least one calculation stopped for want of memory: 437 s on 16 vCPUs (Intel Xeon).", "r²SCAN with spin–orbit coupling Fermi sheets at 295 K, with their orbits in a magnetic field, in our DFT code (12 atoms): 95 s on 16 vCPUs (AMD EPYC).", "r²SCAN Fermi sheets at 295 K, for the sum over their triangles, in our DFT code (12 atoms): 288 s on 16 vCPUs (AMD EPYC).", "PBEsol Fermi sheets at 295 K, for the sum over their triangles, in our DFT code (12 atoms): 38 s on 16 vCPUs (AMD EPYC).", "LAK Fermi sheets at 295 K, for the sum over their triangles, in our DFT code (12 atoms): 118 s on 16 vCPUs (Intel Xeon).", "HSE06 Fermi sheets at 295 K, for the sum over their triangles, in our DFT code (12 atoms): 266 s on 16 vCPUs (Intel Xeon).", "r²SCAN with spin–orbit coupling Fermi sheets at 295 K, for the sum over their triangles, in our DFT code (12 atoms): 126 s on 16 vCPUs (AMD EPYC)."]}